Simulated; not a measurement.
{"formula": "Fe3PtP4", "space_group": "Pm", "property": "orbital make-up of the electronic states", "method": {"name": "r²SCAN, with Löwdin's projections of the states", "program": "our DFT code", "known_error": "In our tests on 61 crystals, our DFT code and VASP agreed within 0.05 eV on a centre and 1 point on a share nine times in ten, but another choice of orbitals often changes a share by 10 to 60% of itself, and typically moves a centre by 0.1 eV, or by 0.3 for an early metal's d and 0.7 for a metal's p."}, "notes": ["Our DFT code projects the states on free atoms' orbitals, made orthogonal by Löwdin's method, and our own script averages over energy, so counts and shares are approximate.", "A shell's centre is the mean energy of the middle 80% of its filled states, over all its element's atoms, and its marks are the means around their 10% and 90% points. Its count includes its share of the bonds, so a formally empty shell has one too.", "Energies are from the Fermi level, and states are counted down to −12 eV, or −17 for P 3p. A shell may have gaps between its marks, so its centre is a mean and needn't be a level. Weight in a distant band can pull a mark far out, and the centre too.", "Densities of states are of both spins, and are converged to about 5%, except beside narrow peaks and in dips. Those at the Fermi level are averaged over about 0.1 eV, so beside a steep edge they take in its tail.", "The rest of the states lies in shells that aren't named, such as most elements' outer s, or in no orbital, as between the atoms. Most metals' empty p shells aren't projected on, so their neighbours' counts and shares take in part of that weight.", "These states are calculated without spin–orbit coupling, which would split Pt 5d.", "The remaining notes are on the crystal's structure and ground state.", "r²SCAN puts the magnetic metals Cr, Fe and Co too low in energy beside many of their compounds, so one that has been made can seem unstable, most of all where that element is among its competing phases."], "caution": "The crystal's structure or ground state is in some doubt; see the notes after the results.", "values": {"filled_shells": {"Fe 3d": {"electrons_per_atom": 7.1, "centre_eV": -2.26, "lower_mark_eV": -5.2, "upper_mark_eV": -0.7}, "Pt 5d": {"electrons_per_atom": 8.6, "centre_eV": -5.18, "lower_mark_eV": -7.6, "upper_mark_eV": -2.2}, "P 3p": {"electrons_per_atom": 3.5, "centre_eV": -5.43, "lower_mark_eV": -8.9, "upper_mark_eV": -2.4}}, "states_at_the_fermi_level_per_eV_per_atom": 0.16, "mean_states_per_eV_per_atom_in_ranges_from_the_fermi_level": {"−1.5 to 0 eV": 0.78, "−0.3 to 0 eV": 0.2, "0 to 0.3 eV": 0.15, "0 to 1.5 eV": 0.51}, "shares_at_the_fermi_level_percent": {"Fe 3d": 62, "P 3p": 23, "Pt 5d": 6, "the rest": 9}, "states_at_the_fermi_level_per_eV_per_atom_of_its_element": {"Fe 3d": 0.26, "Pt 5d": 0.071, "P 3p": 0.074}}, "structure": {"cell": {"a": 5.154, "b": 3.306, "c": 5.715, "beta": 91.11}, "sites": [["Fe", "1a", 0, 0, 0], ["Fe", "1a", 0.4956, 0, 0.9162], ["Fe", "1b", 0.0027, 0.5, 0.3994], ["Pt", "1b", 0.5038, 0.5, 0.5085], ["P", "1a", 0.1633, 0, 0.6343], ["P", "1a", 0.7124, 0, 0.2672], ["P", "1b", 0.286, 0.5, 0.1133], ["P", "1b", 0.8265, 0.5, 0.7959]], "relaxed_in": "r²SCAN", "starting_structure": "a guess, made by putting other elements into another crystal's structure, and relaxing or resizing it with learned potentials"}, "ground_state": {"method": "r²SCAN", "program": "our DFT code", "energy_above_hull_meV_per_atom": 162, "magnetic_order": "ferromagnetic", "kind_of_order_is_decided_in_this_method": false}, "notes_on_the_results": {"notes": ["Within 1.5 eV of the Fermi level the density of states, per eV and atom and averaged over about 0.1 eV, is highest (1.22) at −0.75 eV. It stays above half of that from −2.78 to −0.53 eV, which reaches beyond those 1.5 eV. Within 1.5 eV of the Fermi level it is lowest (0.15) at +0.15 eV.", "The remaining notes are on the crystal's structure and ground state.", "The magnetic order is undecided, since the lowest states are too close to rank with confidence. DFT often gives a metal weak moments that the real one lacks, so this one's may not be real."]}, "run_times": {"this_property": ["Our DFT code, r²SCAN single point with density of states (8 atoms, 462 k-points, 3,120-point k-mesh for the density of states, spin-polarised): 4.2 min on 16 vCPUs (Intel Xeon)."]}}